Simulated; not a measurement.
{"formula": "Ta6MoCr", "space_group": "I4/mmm", "property": "magnetic moments under pressure", "method": {"name": "r²SCAN, from cells of slightly less and more volume with the shape and atoms relaxed, at 0 K", "program": "dft", "known_error": "In our tests of r²SCAN on three strongly magnetic metals, the net moment's fall with pressure was within 12% of the measured one in two of them, but three times too small in YFe₂, and in 29 crystals whose d ln m/d ln V was 1 or more, another meta-GGA found no magnetic order in half, and typically differed by a factor of two in the rest."}, "notes": ["The values leave out spin–orbit coupling.", "The remaining notes are on the crystal's structure and ground state.", "r²SCAN puts the magnetic metals Cr, Fe and Co too low in energy beside many of their compounds, so one that has been made can seem unstable, most of all where that element is among its competing phases.", "r²SCAN can give a metal moments that are too large, or that the real one lacks, and can choose the wrong order."], "caution": "The crystal's structure or ground state is in some doubt; see the notes after the results.", "structure": {"cell": {"a": 4.545, "c": 13.157}, "sites": [["Ta", "4e", 0, 0, 0.2515], ["Ta", "8g", 0, 0.5, 0.1181], ["Mo", "2a", 0, 0, 0], ["Cr", "2b", 0, 0, 0.5]], "relaxed_in": "r²SCAN", "starting_structure": "a calculated one from the Alexandria database"}, "values": {"log_moment_slope_with_log_volume": 7.08, "hydrostatic_bulk_modulus_GPa": 193}, "ground_state": {"method": "r²SCAN", "program": "dft", "energy_above_hull_meV_per_atom": 56, "magnetic_order": "ferromagnetic", "kind_of_order_is_decided_in_this_method": false}, "notes_on_the_results": {"notes": ["With 2% less and more volume (steps of 0.02 in ln V), and the shape and atoms relaxed, in the same magnetic order, the pressure changes by +4.07 and −3.67 GPa, which is a bulk modulus of 193 GPa. Each 1% of volume changes a by 0.34% and c by 0.31%.", "The integral of the spin density's size, which is 0.28 μB per atom, changes by −13.44% when squeezed and by +14.90% when stretched, so d ln m/d ln V is 7.08. The net moment changes by −0.136 and +0.177 μB per formula unit.", "The remaining notes are on the crystal's structure and ground state.", "The magnetic order is undecided, since the lowest states are too close to rank with confidence."]}, "run_times": {"this_property": ["r²SCAN relaxation in a fixed cell, 5 runs (8 atoms, 800 k-points, spin-polarised, 3 steps): 27 to 69 s each on 16 vCPUs (Intel Xeon), summing to 3.8 min."]}}